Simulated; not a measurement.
{"formula": "Fe2O(SO4)2·7H2O", "space_group": "P-1", "property": "Bader charges", "method": {"name": "r²SCAN+U+rVV10 (U = 2.5 eV on Fe), with Bader's analysis of the density", "program": "our DFT code", "known_error": "In our tests on over 100 crystals, our DFT code's and VASP's mean charges of an element differed by 0.01 e in the median, and by about 0.3 e at most, in perchlorates, where our DFT code's match a calculation with all the electrons."}, "notes": ["Sites are numbered by element in the order of the structure's list, and are given only where an element's atoms differ by 0.05 e or more.", "A Bader charge is not an oxidation state: in a salt it's usually smaller, and in an alloy it also counts how the atoms share the space.", "Our own script averages the atoms' charges, and gives any maximum of the density on a bond between two like atoms of a non-metal or metalloid to those atoms.", "The remaining notes are on the crystal's structure and ground state.", "In our tests on oxides, the gap in r²SCAN with a U missed measured ones by 0.5 eV on average, and was about as often too wide as too narrow.", "r²SCAN+U+rVV10 can choose the wrong magnetic order, or give one to a crystal that really has none."], "structure": {"cell": {"a": 6.587, "b": 8.68, "c": 11.479, "alpha": 98.8, "beta": 95.7, "gamma": 90.13}, "sites": [["Fe", "2i", 0.1454, 0.4086, 0.4352], ["Fe", "2i", 0.2278, 0.4302, 0.7395], ["H", "2i", -0.0659, 0.2466, 0.7832], ["H", "2i", 0.0293, 0.8094, 0.4671], ["H", "2i", 0.0557, 0.86, 0.6055], ["H", "2i", 0.1113, 0.1336, 0.7355], ["H", "2i", 0.1683, 0.9056, 0.7967], ["H", "2i", 0.1947, 0.7937, 0.0528], ["H", "2i", 0.3111, 0.1209, 0.2807], ["H", "2i", 0.34, 0.3765, 0.9595], ["H", "2i", 0.3435, 0.9521, 0.7236], ["H", "2i", 0.3115, 0.876, 0.1739], ["H", "2i", 0.3808, -0.0097, 0.3548], ["H", "2i", 0.4523, 0.6507, 0.6811], ["H", "2i", 0.471, 0.3609, 0.1847], ["H", "2i", 0.4699, 0.6669, 0.1162], ["S", "2i", 0.0753, 0.3152, 0.1448], ["S", "2i", 0.4399, 0.7149, 0.4325], ["O", "2i", 0.0384, 0.1935, 0.4618], ["O", "2i", 0.0299, 0.5324, 0.8473], ["O", "2i", 0.0632, 0.8121, 0.912], ["O", "2i", 0.0468, 0.2368, 0.7313], ["O", "2i", 0.1166, 0.4937, 0.597], ["O", "2i", 0.1438, 0.2863, 0.2687], ["O", "2i", 0.1947, 0.9548, 0.7284], ["O", "2i", 0.259, 0.3241, 0.0838], ["O", "2i", 0.2598, 0.7746, 0.1297], ["O", "2i", 0.2865, 0.5907, 0.3828], ["O", "2i", 0.3427, 0.8636, 0.4621], ["O", "2i", 0.4037, 0.3951, 0.8891], ["O", "2i", 0.3964, 0.0293, 0.2803], ["O", "2i", 0.4091, 0.6281, 0.7558], ["O", "2i", 0.4164, 0.2739, 0.6579], ["O", "2i", 0.4429, 0.3306, 0.4597]], "relaxed_in": "r²SCAN+U+rVV10 (U = 2.5 eV on Fe)", "starting_structure": "a measured one from the Crystallography Open Database"}, "values": {"mean_charges_e": {"Fe": 2.01, "H": 0.65, "S": 4.09, "O": -1.33}, "charges_of_unlike_sites_e": {"O1": -1.25, "O2": -1.39, "O3": -1.41, "O4": -1.28, "O5": -1.2, "O6": -1.41, "O7": -1.25, "O8": -1.41, "O9": -1.25, "O10": -1.41, "O11": -1.4, "O12": -1.28, "O13": -1.24, "O14": -1.25, "O15": -1.4, "O16": -1.41}, "mean_basin_volumes_Å3": {"Fe": 7.6, "H": 1.7, "S": 3.5, "O": 16.2}}, "ground_state": {"method": "r²SCAN+U+rVV10", "program": "our DFT code", "energy_above_hull_meV_per_atom": 0, "magnetic_order": "ferrimagnetic"}, "notes_on_the_results": {"notes": ["The basins leave out 6% of the cell, where the density is under 0.001 electrons per bohr³.", "The remaining notes are on the crystal's structure and ground state.", "Its volume ends 7% smaller than in the measured structure from which it began. The calculation leaves out thermal and zero-point expansion.", "Its opposed Fe moments are equal, as in an antiferromagnet, and it counts as ferrimagnetic only because no symmetry relates their sites."]}, "run_times": {"this_property": ["Our DFT code, r²SCAN+U+rVV10 single point with Bader charges (68 atoms, 72 k-points, spin-polarised): 3.4 min on 16 vCPUs (AMD EPYC)."]}}